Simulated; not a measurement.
{"formula": "TlBiTe2", "space_group": "R-3m", "property": "self-trapping of a carrier as a small polaron", "of": {"carrier": "electron"}, "method": {"name": "r²SCAN+rVV10 supercell at one k-point, searched from several distortions in PBEsol, with the carrier's self-interaction avoided by taking its energy from an orbital of the distorted, neutral cell and its forces from a run with a twentieth of it", "program": "VASP 6.6.1, with our DFT code for the permittivities", "known_error": "In 34 cases in oxides and halides, of which only three were free holes, it agreed with measurement on whether a carrier traps itself."}, "notes": ["A starting distortion around a single atom was calculated for Bi and Tl, and for no other element.", "The values leave out spin–orbit coupling.", "The remaining notes are on the crystal's structure and ground state.", "Without spin–orbit coupling, the gap in r²SCAN+rVV10 of a compound of Pb, Bi or Po can be far wider than the real one, as it is in PbTe and Bi₂Te₃.", "With spin–orbit coupling a gap in r²SCAN+rVV10 is usually too narrow, so it needn't be nearer the real one than the gap without."], "structure": {"cell": {"a": 4.522, "c": 23.504}, "sites": [["Tl", "3a", 0, 0, 0], ["Bi", "3b", 0, 0, 0.5], ["Te", "6c", 0, 0, 0.242]], "relaxed_in": "r²SCAN+rVV10", "starting_structure": "a calculated one from the Materials Project"}, "values": {"trapping_energy_eV": 0.0}, "ground_state": {"method": "r²SCAN+rVV10", "program": "our DFT code", "energy_above_hull_meV_per_atom": 0, "magnetic_order": "none"}, "notes_on_the_results": {"notes": ["The supercell has 48 atoms, and its images lie 12.2 Å apart. In that cell, at one mean-value k-point, away from Γ, VASP relaxed four starting distortions with PBEsol, in which none bound the electron, and then the likeliest of them with r²SCAN+rVV10. In r²SCAN+rVV10, at that k-point, the undistorted cell's lowest empty orbital is 50% on Bi, 33% on Te and 17% on Tl, counting only what lies within spheres about the atoms, which would miss much of it if it is s-like.", "No self-trapped electron was found. From the likeliest starting structure it spread too far to count as localised in both functionals, even when the forces that it exerts on the atoms were artificially increased. So the trapping energy is given as 0. A large polaron, wider than the cell, isn't ruled out."]}, "run_times": {"this_property": ["Our DFT code, r²SCAN single point, 2 runs (4 atoms): 7 s (64 k-points) and 10 s (256 k-points) on 4 vCPUs (AMD EPYC).", "Our DFT code, r²SCAN single point with band energies, 3 runs (4 atoms, 196 k-points): from 5 s (bands at 11 k-points) to 15 s (bands at 98 k-points) on 4 vCPUs (AMD EPYC), summing to 27 s.", "Our DFT code, r²SCAN DFPT Γ-point phonons, permittivity and Born charges with their ground state (4 atoms, 256 k-points, further k-points of its own for the field's response): 3.3 min on 4 vCPUs (Intel Xeon Platinum 8175M)."]}}